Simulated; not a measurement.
{"formula": "Sr2InGaN", "space_group": "P2_1/m", "property": "relaxed structure and formation energy", "method": {"name": "r²SCAN+rVV10", "program": "dft"}, "notes": ["The hull is built from a list of measured and predicted phases of these elements, in the same method. Most of those were relaxed by a learned potential and then loosely by DFT, which in a few left the potential's cell as it was.", "The states at the Fermi level are averaged over about 0.1 eV.", "A label such as Sr1 counts that element's sites, in the structure's order.", "Our list of phases has no other structure of this formula, so none was compared."], "structure": {"cell": {"a": 7.357, "b": 3.993, "c": 9.223, "beta": 109.07}, "sites": [["Sr", "2e", 0.1911, 0.25, 0.4678], ["Sr", "2e", 0.188, 0.25, 0.8676], ["In", "2e", 0.6929, 0.25, 0.8015], ["Ga", "2e", 0.5595, 0.25, 0.2657], ["N", "2e", 0.8295, 0.25, 0.3355]], "relaxed_in": "r²SCAN+rVV10", "before_relaxation": {"source": "a calculated one from the Alexandria database", "space_group": "P2_1/m", "cell": {"a": 7.463, "b": 3.947, "c": 9.577, "beta": 109.69}, "sites": [["Sr", "2e", 0.1882, 0.25, 0.4657], ["Sr", "2e", 0.1979, 0.25, 0.8622], ["In", "2e", 0.714, 0.25, 0.8103], ["Ga", "2e", 0.5537, 0.25, 0.2727], ["N", "2e", 0.8242, 0.25, 0.3389]]}}, "values": {"formation_energy_eV_per_atom": -0.673, "energy_above_hull_meV_per_atom": 54, "cohesive_energy_eV_per_atom": 3.55, "band_gap_eV": 0.0, "states_at_fermi_level_per_eV_per_atom": 0.36, "unenhanced_sommerfeld_coefficient_mJ_per_K2_per_mol_of_atoms": 0.86, "density_g_per_cm3": 4.85, "volume_Å3_per_atom": 25.61, "magnetic_order": "none", "dimensions_of_bonding": 3, "is_polar": false, "nearest_neighbours_Å": {"Ga–N": 1.88, "Sr–N": 2.54, "In–Ga": 2.66}, "neighbours": {"Sr1": "3 N (1 at 2.54 and 2 at 2.73 Å), 2 Ga at 3.23 Å and 2 In at 3.50 Å", "Sr2": "2 N at 2.71 Å (95° apart), 2 Ga at 3.23 Å and 3 In (1 at 3.49 and 2 at 3.51 Å)", "In": "2 Ga at 2.66 Å (97° apart) and 5 Sr (1 at 3.49, 2 at 3.50 and 2 at 3.51 Å)", "Ga": "1 N at 1.88 Å, 2 In at 2.66 Å and 4 Sr at 3.23 Å", "N": "1 Ga at 1.88 Å and 5 Sr (1 at 2.54, 2 at 2.71 and 2 at 2.73 Å) [NGaSr₅ octahedron, angles 85 to 98°]"}, "shortest_distances_of_other_pairs_Å": {"Sr–Sr": 3.65, "In–In": 3.99, "Ga–Ga": 3.99}, "lowest_mixture_of_other_formulas": [{"formula": "Sr3GaN3", "space_group": "P6_3/m", "share_of_atoms": 0.431, "formation_energy_eV_per_atom": -0.861, "structure_is_from": "the Materials Project"}, {"formula": "SrIn2", "space_group": "P6_3/mmc", "share_of_atoms": 0.254, "formation_energy_eV_per_atom": -0.626, "structure_is_from": "the Materials Project"}, {"formula": "SrGa2", "space_group": "P6/mmm", "share_of_atoms": 0.208, "formation_energy_eV_per_atom": -0.605, "structure_is_from": "the Materials Project"}, {"formula": "Sr4In2N", "space_group": "I4_1/amd", "share_of_atoms": 0.108, "formation_energy_eV_per_atom": -0.67, "structure_is_from": "the Materials Project"}], "energy_above_that_mixture_meV_per_atom": 54}, "notes_on_the_results": {"notes": ["DFT reaches this structure both by itself and after a learned potential has taken the relaxation's first steps. No distortion of lower symmetry was looked for, except any that an order of spins or orbitals brings, so the crystal may be unstable against one.", "Through its 3 N, Sr1 shares edges with 3 Sr, and corners with 6 Sr (Sr–N–Sr 94 to 174°). Through its 2 N, Sr2 shares an edge with 1 Sr, and corners with 6 Sr (Sr–N–Sr 95 to 174°). That count leaves out In and Ga.", "The formation energy is relative to fcc Sr (ferromagnetic in r²SCAN+rVV10, unlike the real metal; the moments lower that metal by about 8 meV per Sr atom), fcc In, α-Ga and N₂ molecules.", "No moments survive from a start with parallel spins."], "on_the_method": {"known_error": "On compounds with a large volume per atom in our tests, it missed measured formation enthalpies by 0.06 eV per atom and volumes by 1.7% on average. Its competing phases and elements may have used any of our builds. Put on one zero, their energies agreed within 0.13 meV per atom in nine of ten, but about one magnetic run in fifty ended in another state."}}, "run_times": {"relaxation_and_ground_state": ["The learned potential PET-MAD, first guess at the structure, which DFT may not use (10 atoms): 10 s on 4 vCPUs (AMD EPYC).", "r²SCAN+rVV10 single point, 3 runs (10 atoms): from 13 s (120 k-points, light settings) to 25 s (36 k-points, spin-polarised) on 4 vCPUs (AMD EPYC), summing to 60 s.", "r²SCAN+rVV10 single point, 2 runs (10 atoms): 9 s (120 k-points, spin-polarised, light settings) and 14 s (360 k-points) on 16 vCPUs (AMD EPYC).", "r²SCAN+rVV10 relaxation, 2 runs (10 atoms): 11 s (60 k-points, 5 steps) and 14 s (144 k-points, 6 steps) on 16 vCPUs (AMD EPYC).", "r²SCAN+rVV10 single point with band energies (10 atoms, 168 k-points, bands at 270 k-points): 14 s on 16 vCPUs (AMD EPYC).", "Together these used 21 vCPU-minutes."]}}